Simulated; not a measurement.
{"formula": "Cs2SbBr5", "space_group": "I4mm", "property": "electric field gradients and quadrupole couplings", "method": {"name": "r²SCAN+rVV10", "program": "dft", "known_error": "In our tests on 74 crystals, 83 quadrupole couplings of various elements lay typically 10% from the measured ones, and within 25% four times in five, though small ones can be far off."}, "notes": ["The gradients are for atoms at rest. Vzz is the tensor's principal value of largest size. A coupling is the size of eQVzz/h, for the isotope's tabulated quadrupole moment Q (Stone, IAEA, INDC(NDS)-0833, 2021). A site's number counts its element's sites in the structure's order.", "Spin–orbit coupling is left out, which can move the gradients at and beside Sb. In our tests it moved some heavy elements' by next to nothing, and Bi's in Bi₂Se₃ by over half.", "The remaining notes are on the crystal's structure and ground state.", "The gap of a halide in r²SCAN+rVV10 is typically 25 to 35% too narrow, by our tests."], "values": {"sites": {"Cs": {"Vzz_1e21_V_per_m2": 2.96, "asymmetry": 0.12, "isotope": "133Cs", "quadrupole_coupling_size_MHz": 0.246, "highest_NQR_line_MHz": 0.053}, "Sb": {"Vzz_1e21_V_per_m2": -14.0, "asymmetry": 0.0, "isotope": "121Sb", "quadrupole_coupling_size_MHz": 184, "highest_NQR_line_MHz": 55.1}, "Br1": {"Vzz_1e21_V_per_m2": 49.8, "asymmetry": 0.0, "Vzz_axis": "along c (towards a neighbouring Sb)", "isotope": "79Br", "quadrupole_coupling_size_MHz": 372, "highest_NQR_line_MHz": 186}, "Br2": {"Vzz_1e21_V_per_m2": 23.0, "asymmetry": 0.0, "Vzz_axis": "at right angles to c (towards a neighbouring Sb)", "isotope": "79Br", "quadrupole_coupling_size_MHz": 172, "highest_NQR_line_MHz": 85.8}}}, "structure": {"cell": {"a": 8.024, "c": 9.721}, "sites": [["Cs", "4b", 0, 0.5, 0], ["Sb", "2a", 0, 0, 0.2574], ["Br", "2a", 0, 0, 0.9972], ["Br", "8c", 0.2459, 0.2459, 0.2488]], "relaxed_in": "r²SCAN+rVV10", "starting_structure": "a calculated one from the Alexandria database"}, "ground_state": {"method": "r²SCAN+rVV10", "program": "dft", "energy_above_hull_meV_per_atom": 27, "magnetic_order": "none"}, "notes_on_the_results": {"notes": ["By Löwdin's projections, Br1's p orbital along the axis of Vzz holds 1.44 electrons, and the two across it 1.89 each on average; Br2's p orbital along the axis of Vzz holds 1.65 electrons, and the two across it 1.86 each on average. These counts move charge from anions to cations, so they compare only between sites with like neighbours, and to about 0.03 electron. In our tests such counts followed large changes of a gradient, but not always those of about 10%."]}, "run_times": {"this_property": ["r²SCAN+rVV10 single point with electric field gradients (8 atoms, 5×5×5 k-mesh): 34 s on 4 vCPUs (Intel Xeon).", "r²SCAN+rVV10 single point (8 atoms, 5×5×5 k-mesh): 37 s on 4 vCPUs (Intel Xeon).", "Together these used 4.7 vCPU-minutes."]}}